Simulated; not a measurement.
{"formula": "Bi3W2SbO12", "space_group": "P1", "property": "band gap under pressure", "method": {"name": "r²SCAN, from cells of slightly less and more volume with the shape and atoms relaxed, at 0 K", "program": "dft", "known_error": "In our tests of r²SCAN on nine mostly stiff crystals without moments, the gap's dE/d ln V was on average 1.0 eV from the measured one and its dE/dP 7 meV per GPa, though a soft crystal's error per GPa can be many times that."}, "notes": ["The slopes leave out spin–orbit coupling, which can change them."], "caution": "Some of these results are doubtful; see the notes after them.", "structure": {"cell": {"a": 5.466, "b": 5.514, "c": 8.752, "alpha": 108.64, "beta": 89.99, "gamma": 90.58}, "sites": [["Bi", "1a", 0, 0, 0], ["Bi", "1a", 0.0536, 0.3608, 0.6887], ["Bi", "1a", 0.5027, 0.8547, 0.6869], ["W", "1a", 0.0215, 0.7261, 0.3414], ["W", "1a", 0.5266, 0.2282, 0.34], ["Sb", "1a", 0.5604, 0.4882, 0.9894], ["O", "1a", 0.1015, 0.9047, 0.556], ["O", "1a", 0.2456, 0.7313, 0.8326], ["O", "1a", 0.2402, 0.4771, 0.3058], ["O", "1a", 0.2977, 0.9818, 0.3031], ["O", "1a", 0.3091, 0.2354, 0.839], ["O", "1a", 0.4478, 0.402, 0.5556], ["O", "1a", 0.5907, 0.2005, 0.1239], ["O", "1a", 0.7489, 0.7153, 0.8455], ["O", "1a", 0.789, 0.0612, 0.3757], ["O", "1a", 0.753, 0.5637, 0.3808], ["O", "1a", 0.7968, 0.2287, 0.8515], ["O", "1a", 0.9534, 0.6885, 0.1253]], "relaxed_in": "r²SCAN", "starting_structure": "a calculated one from the Materials Project"}, "values": {"gap_slope_with_pressure_meV_per_GPa": null, "gap_slope_with_log_volume_eV": null, "least_direct_gap_slope_with_log_volume_eV": null, "hydrostatic_bulk_modulus_GPa": 55.3}, "ground_state": {"method": "r²SCAN", "program": "dft", "energy_above_hull_meV_per_atom": 8, "band_gap_eV": 2.09, "band_gap_with_spin_orbit_eV": 2.02, "magnetic_order": "none"}, "notes_on_the_results": {"notes": ["With 2% less and more volume (steps of 0.02 in ln V), and the shape and atoms relaxed, the pressure changes by +1.11 and −1.10 GPa, which is a bulk modulus of 55.3 GPa. Each 1% of volume changes a by 0.26%, b by 0.42% and c by 0.32%, and the angles too.", "The r²SCAN gap changes by −76 meV when squeezed and by +107 meV when stretched. Those make no single slope. The squeezed side alone gives a dE/d ln V of 3.82 eV and the stretched side 5.33, and neither counts as a result.", "The least direct gap changes by −44 meV when squeezed and by +76 meV when stretched. Those make no single slope. The squeezed side alone gives a dE/d ln V of 2.21 eV and the stretched side 3.82, and neither counts as a result.", "The remaining notes are on the crystal's structure and ground state.", "Without spin–orbit coupling, a wide gap in r²SCAN of an oxide of Bi is typically within about 10% of the measured edge of absorption."]}, "run_times": {"this_property": ["r²SCAN relaxation in a fixed cell, 11 runs (18 atoms, 196 k-points): from 80 s (5 steps) to 2.8 min (9 steps) on 16 vCPUs (AMD EPYC), summing to 22 min.", "r²SCAN single point with band energies, 3 runs (18 atoms, 36 k-points): from 14 s to 18 s (both of those: bands at 63 k-points) on 16 vCPUs (AMD EPYC), summing to 50 s.", "Together these used 6.2 vCPU-hours."]}}